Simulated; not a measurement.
{"formula": "InGa3Sn2", "space_group": "Cmcm", "property": "Bader charges", "method": {"name": "r²SCAN, with Bader's analysis of the density", "program": "our DFT code", "known_error": "In our tests on over 100 crystals, our DFT code's and VASP's mean charges of an element differed by 0.01 e in the median, and by about 0.3 e at most, in perchlorates, where our DFT code's match a calculation with all the electrons."}, "notes": ["A Bader charge is not an oxidation state: in a salt it's usually smaller, and in an alloy it also counts how the atoms share the space.", "Our own script averages the atoms' charges, and gives any maximum of the density on a bond between two like atoms of a non-metal or metalloid to those atoms.", "Electrons between the atoms, as in an electride, count as an atom's unless the density has a maximum there.", "The values leave out spin–orbit coupling.", "The remaining notes are on the crystal's structure and ground state.", "r²SCAN puts grey tin, the reference for Sn, about 0.1 eV per atom too far below white tin, the metal (against the real difference in Mehl et al., arXiv:2010.07168). So a metal's formation energy can be about 0.1 eV too high for each Sn atom, as our fit to measured intermetallics also finds, with a wide scatter. That changes its energy above the hull only where elemental Sn is a competing phase."], "values": {"mean_charges_e": {"In": 0.24, "Ga": -0.14, "Sn": 0.09}, "mean_basin_volumes_Å3": {"In": 25.6, "Ga": 20.6, "Sn": 27.8}}, "structure": {"cell": {"a": 13.107, "b": 7.616, "c": 5.725}, "sites": [["In", "4c", 0, 0.3342, 0.25], ["Ga", "4a", 0, 0, 0], ["Ga", "8e", 0.3319, 0, 0], ["Sn", "8g", 0.1659, 0.8324, 0.25]], "relaxed_in": "r²SCAN", "starting_structure": "a calculated one from the Alexandria database"}, "ground_state": {"method": "r²SCAN", "program": "our DFT code", "energy_above_hull_meV_per_atom": 105, "magnetic_order": "none"}, "run_times": {"this_property": ["Our DFT code, r²SCAN single point with Bader charges (12 atoms, 336 k-points): 14 s on 16 vCPUs (Intel Xeon)."]}}